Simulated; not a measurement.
{"material": "amorphous Si₇₈La₂₂ oxynitride with 64% N", "family": "silicate glasses and oxynitrides", "design": {"base": "Si", "second": "La", "second_percent": 22, "third": null, "third_percent": 0, "fourth": null, "fourth_percent": 0, "nitrogen": 64}, "nominal_atomic_percent": {"La": 9.05, "N": 37.68, "O": 21.2, "Si": 32.07}, "method": "One cell of this glass, which learned potentials quenched from the melt and DFT then relaxed. One cell's values scatter about the glass's. Springs kept the hot anions from pairing. So fast a quench leaves more disorder than a real glass has, and the composition may really crystallise or unmix. VASP then calculated the cells in r²SCAN+rVV10 at one k-point, without spin. A cell counts as relaxed if no force is over 0.15 eV/Å. A learned potential proposes how the ions follow a strain or a field, and directions in which it slides are pinned. That can leave one cell's modulus a fifth too high. The moduli are Voigt's averages, an upper bound. Neighbours are counted within 1.32 times the cation's usual distance to its three nearest anions, and their means are over the cations. The mean bond length averages each kind of bond's median. The formation energy is from the elements' crystals and molecules, whose runs had their own cutoff and k-meshes, with no correction. The electrons' responses are plain r²SCAN's. The spectrum is of independent electrons on a finer mesh, with the empty bands raised by HSE06's shift. Tauc's line is fitted where α is 30,000 to 200,000 per cm, and no gap is given where it ends well below the cells' lowest transitions. The index is at 633 nm, from ε∞ in a finite field, with that spectrum's dispersion.", "check_against_measurements": {"summary": "Against measurements on dense films and bulk glasses of oxides and oxynitrides, this method's mean error, and its root-mean-square error in a change, were: density 1% low and 5% (45 cases); Young's modulus 18% low and 21% (29 cases); index 1% high and 3% (34 cases); dielectric constant κ 3% low and 37% (76 cases); Tauc gap 13% low and 23% (31 cases, and 1 with no value). Over amorphous materials of all sorts, they were 1% high and 2% for 50 bond lengths, and 1% high and 13% for 53 coordination numbers. No formation energy or thermal conductivity was compared.", "properties": {"density": {"bar": "met", "least_change_taken_as_resolved": "12%"}, "Young's modulus": {"bar": "missed, with an error in a change of 21% (23% among films), against a bar of 11% and 64% for predicting no change", "least_change_taken_as_resolved": "26%"}, "refractive index": {"bar": "missed, with an error in a change of 4.1% among films, against a bar of 3.5% and 19% for predicting no change", "least_change_taken_as_resolved": "7%"}, "dielectric constant κ": {"bar": "missed, with an error in a change of 37% (45% among films), against a bar of 15% and 90% for predicting no change", "least_change_taken_as_resolved": "45%"}, "Tauc gap": {"bar": "missed, with an error in a change of 23%, against a bar of 9% and 39% for predicting no change", "least_change_taken_as_resolved": "26%"}, "mean bond length": {"bar": "missed, with an error in a change of 2.7% among films, against a bar of 2% and 22% for predicting no change", "least_change_taken_as_resolved": "4%"}, "mean coordination number": {"bar": "missed, with an error in a change of 13% (15% among films), against a bar of 10% and 69% for predicting no change", "least_change_taken_as_resolved": "17%"}}}, "atoms_in_the_cell": {"La": 9, "N": 37, "O": 20, "Si": 31}, "density_g_per_cm3": 3.812, "youngs_modulus_gpa": 130.848, "mean_coordination": 4.525, "mean_bond_length_angstrom": 1.983, "formation_energy_ev_per_atom": -1.893, "static_dielectric_constant": 11.381, "refractive_index": 1.968, "tauc_gap_ev": 4.6, "bulk_modulus_gpa": 92.462, "shear_modulus_gpa": 51.753, "electronic_dielectric_constant": 3.765, "hse06_gap_between_levels_at_gamma_ev": 4.056, "failures": [], "structure_from_the_learned_potential": {"cubic_cell_side_angstrom": 10.889, "positions_angstrom": {"La": [[5.419, 6.851, 9.144], [7.807, 1.172, 5.556], [6.465, 1.518, 1.576], [0.945, 5.013, 10.426], [8.013, 7.005, 1.109], [0.053, 7.042, 3.731], [7.535, 3.594, 8.723], [2.875, 10.193, 2.096], [2.891, 4.845, 6.739]], "N": [[8.317, 2.404, 10.752], [10.763, 1.578, 9.189], [3.137, 1.864, 8.905], [1.759, 0.076, 4.686], [4.885, 4.23, 5.218], [9.442, 8.981, 2.224], [4.792, 5.942, 3.023], [9.381, 10.824, 6.967], [3.297, 7.89, 1.55], [6.55, 9.285, 9.69], [9.237, 8.312, 7.78], [10.653, 2.887, 0.726], [3.731, 1.328, 6.204], [1.21, 2.426, 4.743], [4.93, 10.829, 7.945], [3.509, 5.22, 0.617], [9.28, 2.554, 6.942], [9.048, 5.212, 7.305], [8.483, 6.305, 3.452], [1.492, 3.964, 8.428], [6.54, 6.504, 5.301], [9.486, 8.905, 10.257], [2.946, 7.037, 7.757], [8.75, 8.779, 4.925], [4.706, 3.184, 2.452], [9.871, 0.434, 4.098], [7.83, 6.873, 9.314], [4.594, 0.274, 10.78], [10.045, 4.315, 4.589], [1.002, 9.301, 0.815], [7.454, 10.817, 3.343], [1.094, 1.322, 7.145], [6.239, 8.287, 3.638], [3.163, 9.386, 6.21], [8.181, 3.597, 2.421], [2.628, 2.503, 0.679], [7.663, 4.002, 5.268]], "O": [[1.599, 5.218, 4.84], [5.352, 8.144, 7.234], [0.693, 6.663, 1.526], [3.791, 8.92, 9.483], [3.919, 7.082, 5.229], [1.796, 8.52, 3.892], [5.792, 2.421, 7.833], [4.962, 10.721, 2.804], [4.931, 2.903, 10.751], [1.057, 1.163, 2.385], [9.838, 0.295, 0.639], [5.736, 6.807, 0.662], [1.17, 3.892, 2.604], [10.588, 6.704, 9.03], [5.996, 5.06, 7.518], [0.333, 8.876, 5.97], [1.964, 7.214, 10.23], [9.154, 5.063, 0.25], [1.093, 9.008, 8.669], [5.668, 10.422, 5.319]], "Si": [[0.513, 0.996, 3.945], [1.73, 7.777, 0.916], [9.229, 4.044, 6.135], [10.227, 9.607, 0.834], [2.076, 1.36, 5.789], [9.017, 3.604, 0.96], [3.902, 7.909, 6.641], [5.048, 10.093, 9.498], [9.097, 6.53, 8.224], [8.968, 10.025, 3.485], [6.046, 9.988, 3.729], [2.46, 8.119, 8.964], [4.423, 1.577, 7.796], [8.002, 8.621, 9.289], [4.285, 6.514, 1.425], [4.774, 4.355, 3.587], [6.292, 4.917, 5.902], [3.758, 1.699, 10.46], [4.387, 10.571, 6.351], [1.182, 2.585, 1.602], [1.739, 9.386, 5.24], [3.948, 3.678, 1.001], [5.247, 7.004, 4.279], [9.641, 9.289, 6.357], [0.802, 3.959, 4.223], [1.449, 2.289, 8.535], [7.661, 7.474, 4.437], [10.287, 1.26, 7.508], [9.891, 1.651, 10.642], [10.551, 8.368, 9.031], [8.487, 4.569, 3.765]]}}, "structure_relaxed_by_dft": {"cubic_cell_side_angstrom": 10.883, "positions_angstrom": {"La": [[5.403, 6.843, 9.144], [7.795, 1.192, 5.542], [6.47, 1.512, 1.562], [0.929, 5.014, 10.438], [8.018, 7.01, 1.094], [0.044, 7.036, 3.742], [7.54, 3.582, 8.737], [2.889, 10.226, 2.04], [2.894, 4.826, 6.757]], "N": [[8.308, 2.39, 10.751], [10.765, 1.57, 9.18], [3.168, 1.901, 8.881], [1.754, 0.068, 4.673], [4.879, 4.223, 5.225], [9.414, 8.963, 2.214], [4.769, 5.934, 3.027], [9.377, 10.829, 6.946], [3.303, 7.906, 1.545], [6.544, 9.286, 9.709], [9.236, 8.312, 7.772], [10.646, 2.882, 0.719], [3.739, 1.312, 6.193], [1.209, 2.419, 4.723], [4.936, 10.82, 7.948], [3.506, 5.234, 0.607], [9.276, 2.559, 6.945], [9.059, 5.218, 7.296], [8.471, 6.292, 3.45], [1.489, 3.97, 8.44], [6.529, 6.49, 5.3], [9.477, 8.914, 10.248], [2.947, 7.032, 7.774], [8.743, 8.773, 4.913], [4.694, 3.176, 2.454], [9.866, 0.431, 4.075], [7.813, 6.868, 9.309], [4.589, 0.289, 10.778], [10.045, 4.317, 4.574], [0.988, 9.29, 0.825], [7.442, 10.81, 3.343], [1.107, 1.343, 7.136], [6.224, 8.278, 3.637], [3.155, 9.372, 6.204], [8.167, 3.574, 2.423], [2.629, 2.515, 0.666], [7.662, 4.002, 5.268]], "O": [[1.619, 5.204, 4.842], [5.343, 8.151, 7.235], [0.693, 6.653, 1.545], [3.786, 8.924, 9.49], [3.907, 7.066, 5.239], [1.795, 8.491, 3.882], [5.831, 2.406, 7.792], [4.937, 10.717, 2.829], [4.951, 2.919, 10.753], [1.061, 1.156, 2.364], [9.822, 0.294, 0.645], [5.739, 6.802, 0.668], [1.174, 3.887, 2.594], [10.582, 6.706, 9.028], [5.987, 5.056, 7.534], [0.329, 8.864, 5.956], [1.951, 7.211, 10.241], [9.147, 5.051, 0.248], [1.1, 9.013, 8.668], [5.678, 10.405, 5.326]], "Si": [[0.515, 0.99, 3.927], [1.73, 7.773, 0.937], [9.227, 4.044, 6.13], [10.213, 9.598, 0.834], [2.085, 1.355, 5.771], [9.008, 3.589, 0.964], [3.889, 7.897, 6.648], [5.043, 10.09, 9.501], [9.085, 6.532, 8.219], [8.959, 10.014, 3.477], [6.037, 9.978, 3.735], [2.456, 8.114, 8.98], [4.445, 1.576, 7.773], [7.99, 8.62, 9.284], [4.28, 6.522, 1.433], [4.745, 4.346, 3.595], [6.285, 4.909, 5.911], [3.772, 1.723, 10.442], [4.393, 10.544, 6.357], [1.183, 2.584, 1.587], [1.74, 9.372, 5.223], [3.948, 3.694, 1.006], [5.232, 6.991, 4.284], [9.628, 9.286, 6.344], [0.806, 3.956, 4.214], [1.462, 2.291, 8.533], [7.644, 7.462, 4.432], [10.288, 1.265, 7.496], [9.888, 1.642, 10.631], [10.545, 8.376, 9.025], [8.478, 4.563, 3.758]]}}, "run_times": ["melt and quench on the learned potential PET-MAD-S 1.6 (with VASP's single points, to correct its pressure), 6 runs (97 to 102 atoms): 4,381 to 5,359 s each on 4 vCPUs (AMD EPYC, Intel Xeon).", "r²SCAN+rVV10 relaxation in VASP, 6 runs (97 to 102 atoms): 341 to 1,102 s each on 16 vCPUs (AMD EPYC, Intel Xeon).", "r²SCAN response to a field in VASP, 4 runs (97 to 102 atoms): 1,510 to 3,032 s each on 16 vCPUs (AMD EPYC, Intel Xeon).", "r²SCAN+rVV10 force constants in VASP, 4 runs (97 to 102 atoms): 523 to 831 s each on 16 vCPUs (AMD EPYC, Intel Xeon).", "r²SCAN+rVV10 elastic constants in VASP, 6 runs (97 to 102 atoms): 756 to 1,395 s each on 16 vCPUs (AMD EPYC, Intel Xeon).", "HSE06 levels in VASP, 4 runs (97 to 102 atoms): 210 to 361 s each on 16 vCPUs (AMD EPYC, Intel Xeon).", "r²SCAN optical spectrum in VASP, 4 runs (97 to 102 atoms): 450 to 1,185 s each on 16 vCPUs (AMD EPYC, Intel Xeon)."]}